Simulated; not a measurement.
{"material": "amorphous Zn₅₂Si₃₀W₁₈ oxide", "family": "amorphous oxide semiconductors", "design": {"base": "Zn", "second": "W", "second_percent": 18, "third": "Si", "third_percent": 30, "fourth": null, "fourth_percent": 0}, "nominal_atomic_percent": {"O": 62.41, "Si": 11.28, "W": 6.77, "Zn": 19.55}, "method": "One cell of this glass, which learned potentials quenched from the melt and DFT then relaxed. One cell's values scatter about the glass's. Springs kept the hot anions from pairing. So fast a quench leaves more disorder than a real glass has, and the composition may really crystallise or unmix. VASP then calculated the cells in r²SCAN+rVV10 at one k-point, without spin. A cell counts as relaxed if no force is over 0.15 eV/Å. A learned potential proposes how the ions follow a strain or a field, and directions in which it slides are pinned. That can leave one cell's modulus a fifth too high. The moduli are Voigt's averages, an upper bound. Neighbours are counted within 1.32 times the cation's usual distance to its three nearest anions, and their means are over the cations. The mean bond length averages each kind of bond's median. The formation energy is from the elements' crystals and molecules, whose runs had their own cutoff and k-meshes, with no correction. The electrons' responses are plain r²SCAN's. The spectrum is of independent electrons on a finer mesh, with the empty bands raised by HSE06's shift. Tauc's line is fitted where α is 30,000 to 200,000 per cm, and no gap is given where it ends well below the cells' lowest transitions. The index is at 633 nm, from ε∞ in a finite field, with that spectrum's dispersion.", "check_against_measurements": {"summary": "Against measurements on dense films and bulk glasses of oxides and oxynitrides, this method's mean error, and its root-mean-square error in a change, were: density 1% low and 5% (45 cases); Young's modulus 18% low and 21% (29 cases); index 1% high and 3% (34 cases); dielectric constant κ 3% low and 37% (76 cases); Tauc gap 13% low and 23% (31 cases, and 1 with no value). Over amorphous materials of all sorts, they were 1% high and 2% for 50 bond lengths, and 1% high and 13% for 53 coordination numbers. No formation energy or thermal conductivity was compared.", "properties": {"density": {"bar": "met", "least_change_taken_as_resolved": "12%"}, "Young's modulus": {"bar": "missed, with an error in a change of 21% (23% among films), against a bar of 11% and 64% for predicting no change", "least_change_taken_as_resolved": "26%"}, "refractive index": {"bar": "missed, with an error in a change of 4.1% among films, against a bar of 3.5% and 19% for predicting no change", "least_change_taken_as_resolved": "7%"}, "dielectric constant κ": {"bar": "missed, with an error in a change of 37% (45% among films), against a bar of 15% and 90% for predicting no change", "least_change_taken_as_resolved": "57%"}, "mean bond length": {"bar": "missed, with an error in a change of 2.7% among films, against a bar of 2% and 22% for predicting no change", "least_change_taken_as_resolved": "4%"}, "mean coordination number": {"bar": "missed, with an error in a change of 13% (15% among films), against a bar of 10% and 69% for predicting no change", "least_change_taken_as_resolved": "17%"}}}, "atoms_in_the_cell": {"O": 62, "Si": 11, "W": 7, "Zn": 19}, "density_g_per_cm3": 4.83, "youngs_modulus_gpa": 57.897, "mean_coordination": 4.378, "mean_bond_length_angstrom": 1.85, "formation_energy_ev_per_atom": -2.212, "bulk_modulus_gpa": 45.599, "shear_modulus_gpa": 22.469, "failures": [], "structure_from_the_learned_potential": {"cubic_cell_side_angstrom": 10.991, "positions_angstrom": {"O": [[7.611, 6.786, 8.894], [0.737, 7.734, 5.41], [10.985, 0.368, 1.597], [10.906, 7.323, 10.429], [4.162, 1.016, 8.504], [3.597, 9.252, 4.413], [6.795, 0.04, 8.514], [5.019, 5.425, 7.828], [0.002, 8.193, 1.92], [1.215, 1.09, 8.252], [9.26, 10.371, 8.518], [8.568, 1.748, 7.063], [9.325, 8.189, 6.36], [5.496, 1.116, 0.196], [3.343, 9.868, 7.411], [0.041, 6.983, 7.9], [9.707, 4.946, 5.285], [2.996, 9.079, 1.679], [2.652, 5.557, 9.438], [3.491, 3.052, 10.342], [2.647, 7.142, 3.507], [8.041, 0.48, 10.953], [0.662, 9.999, 10.173], [10.055, 1.37, 9.519], [1.141, 10.229, 3.689], [10.383, 3.527, 7.56], [8.256, 1.6, 2.739], [0.08, 1.645, 3.931], [6.934, 7.297, 5.649], [1.474, 3.46, 5.404], [7.527, 9.759, 5.263], [3.203, 3.436, 7.74], [0.951, 3.994, 2.618], [9.293, 5.016, 10.12], [5.264, 0.259, 6.154], [7.389, 5.269, 0.667], [5.533, 9.514, 10.713], [2.773, 0.402, 0.07], [6.413, 10.646, 2.408], [9.936, 5.893, 1.544], [5.33, 6.873, 10.969], [5.568, 4.439, 10.121], [5.132, 7.913, 2.675], [0.428, 9.535, 7.363], [7.793, 4.588, 7.287], [5.611, 5.184, 4.337], [3.401, 3.992, 3.439], [2.679, 1.497, 3.18], [3.138, 7.278, 7.177], [9.647, 3.224, 0.637], [6.061, 2.99, 3.078], [7.894, 8.941, 0.888], [8.035, 2.966, 4.908], [1.664, 6.284, 1.008], [2.786, 1.033, 6.076], [8.443, 4.274, 2.627], [7.708, 2.672, 9.403], [8.659, 7.624, 3.793], [5.462, 8.422, 7.993], [9.538, 10.321, 3.511], [3.111, 8.299, 9.514], [4.914, 4.956, 1.726]], "Si": [[0.189, 6.867, 0.948], [3.921, 0.328, 6.977], [5.788, 5.408, 0.45], [7.684, 2.988, 3.317], [5.003, 4.23, 3.226], [3.654, 8.408, 3.025], [10.898, 0.171, 3.218], [8.958, 4.686, 0.864], [10.896, 8.092, 6.741], [8.177, 8.267, 5.239], [3.799, 8.454, 8.04]], "W": [[3.938, 4.52, 8.905], [6.796, 10.374, 0.719], [1.598, 2.818, 3.754], [0.081, 10.786, 8.735], [9.013, 3.708, 6.38], [8.211, 1.093, 8.707], [4.003, 1.345, 10.285]], "Zn": [[2.846, 0.013, 4.415], [1.486, 10.209, 1.001], [7.446, 4.683, 9.295], [9.41, 1.417, 1.081], [9.259, 5.757, 3.601], [3.966, 8.228, 0.244], [9.177, 8.806, 2.286], [6.435, 6.596, 7.318], [0.848, 8.318, 3.618], [2.485, 5.415, 2.426], [1.703, 2.441, 6.988], [1.507, 7.147, 9.233], [7.731, 0.09, 3.88], [9.522, 6.772, 9.173], [6.387, 9.946, 6.895], [2.731, 7.635, 5.448], [6.441, 7.987, 9.772], [10.094, 3.318, 9.609], [5.914, 6.966, 4.047]]}}, "structure_relaxed_by_dft": {"cubic_cell_side_angstrom": 10.961, "positions_angstrom": {"O": [[7.578, 6.746, 8.862], [0.737, 7.663, 5.378], [10.958, 0.352, 1.647], [10.861, 7.323, 10.386], [4.147, 1.092, 8.498], [3.626, 9.216, 4.422], [6.753, 0.025, 8.492], [4.976, 5.395, 7.786], [0.024, 8.192, 1.909], [1.224, 1.061, 8.249], [9.237, 10.335, 8.475], [8.551, 1.737, 7.054], [9.3, 8.181, 6.335], [5.486, 1.116, 0.193], [3.332, 9.914, 7.399], [0.034, 6.909, 7.854], [9.709, 4.929, 5.259], [2.986, 9.052, 1.691], [2.666, 5.612, 9.465], [3.444, 3.094, 10.386], [2.681, 7.099, 3.497], [8.02, 0.471, 10.891], [0.645, 9.952, 10.195], [10.042, 1.348, 9.507], [1.142, 10.191, 3.742], [10.475, 3.435, 7.479], [8.248, 1.58, 2.709], [0.09, 1.648, 3.977], [6.922, 7.244, 5.625], [1.465, 3.525, 5.347], [7.455, 9.721, 5.244], [3.074, 3.463, 7.766], [0.958, 3.94, 2.537], [9.31, 4.988, 10.08], [5.218, 0.359, 6.129], [7.389, 5.243, 0.637], [5.509, 9.474, 10.683], [2.746, 0.419, 0.089], [6.322, 10.653, 2.406], [9.924, 5.886, 1.536], [5.304, 6.824, 10.901], [5.553, 4.386, 10.078], [5.147, 7.892, 2.624], [0.448, 9.461, 7.363], [7.845, 4.551, 7.272], [5.574, 5.171, 4.334], [3.395, 3.941, 3.413], [2.676, 1.456, 3.162], [3.061, 7.3, 7.195], [9.648, 3.201, 0.635], [6.055, 2.964, 3.074], [7.864, 8.954, 0.932], [8.04, 2.943, 4.886], [1.678, 6.294, 0.999], [2.721, 1.109, 6.075], [8.427, 4.261, 2.606], [7.685, 2.66, 9.388], [8.624, 7.603, 3.772], [5.422, 8.413, 7.931], [9.507, 10.294, 3.568], [3.089, 8.351, 9.504], [4.919, 4.926, 1.716]], "Si": [[0.196, 6.868, 0.929], [3.873, 0.424, 6.969], [5.785, 5.369, 0.43], [7.679, 2.964, 3.292], [4.994, 4.2, 3.218], [3.677, 8.388, 3.025], [10.87, 0.172, 3.275], [8.96, 4.665, 0.853], [10.87, 8.038, 6.709], [8.144, 8.242, 5.225], [3.76, 8.489, 8.018]], "W": [[3.896, 4.521, 8.899], [6.744, 10.367, 0.72], [1.619, 2.81, 3.725], [0.097, 10.726, 8.728], [9.044, 3.659, 6.34], [8.182, 1.065, 8.705], [3.967, 1.385, 10.283]], "Zn": [[2.867, 0.009, 4.449], [1.481, 10.173, 1.045], [7.444, 4.656, 9.266], [9.412, 1.386, 1.047], [9.261, 5.749, 3.582], [3.944, 8.173, 0.256], [9.177, 8.812, 2.291], [6.418, 6.518, 7.273], [0.879, 8.279, 3.606], [2.477, 5.375, 2.397], [1.539, 2.519, 6.987], [1.501, 7.178, 9.176], [7.675, 0.083, 3.856], [9.492, 6.739, 9.124], [6.3, 9.949, 6.839], [2.738, 7.503, 5.425], [6.376, 7.966, 9.686], [10.1, 3.287, 9.572], [5.953, 6.935, 3.98]]}}, "run_times": ["melt and quench on the learned potential PET-MAD-S 1.6 (with VASP's single points, to correct its pressure), 6 runs (99 to 101 atoms): 1,908 to 5,540 s each on 16 vCPUs (AMD EPYC, Intel Xeon).", "r²SCAN+rVV10 relaxation in VASP, 6 runs (99 to 101 atoms): 859 to 11,840 s each on 16 vCPUs (AMD EPYC, Intel Xeon).", "r²SCAN response to a field in VASP, 4 runs (99 to 101 atoms): 1,280 to 3,815 s each on 16 vCPUs (AMD EPYC, Intel Xeon).", "r²SCAN+rVV10 force constants in VASP, 4 runs (99 to 101 atoms): 1,350 to 2,319 s each on 16 vCPUs (AMD EPYC, Intel Xeon).", "r²SCAN+rVV10 elastic constants in VASP, 6 runs (99 to 101 atoms): 1,709 to 2,323 s each on 16 vCPUs (AMD EPYC, Intel Xeon).", "HSE06 levels in VASP, 4 runs (99 to 101 atoms): 198 to 301 s each on 16 vCPUs (AMD EPYC, Intel Xeon).", "r²SCAN optical spectrum in VASP, 4 runs (99 to 101 atoms): 1,194 to 1,649 s each on 16 vCPUs (AMD EPYC, Intel Xeon).", "r²SCAN response to a field in VASP (again, by damped steps, as the Born charges had missed their sum rule) (100 atoms): 4,837 s on 16 vCPUs (AMD EPYC)."]}